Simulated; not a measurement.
{"formula": "Dy2Fe3Si5", "space_group": "P4/mnc", "property": "orbital make-up of the electronic states", "method": {"name": "r²SCAN, with Löwdin's projections of the states", "program": "our DFT code", "known_error": "In our tests on 61 crystals, our DFT code and VASP agreed within 0.05 eV on a centre and 1 point on a share nine times in ten, but another choice of orbitals often changes a share by 10 to 60% of itself, and typically moves a centre by 0.1 eV, or by 0.3 for an early metal's d and 0.7 for a metal's p."}, "notes": ["Our DFT code projects the states on free atoms' orbitals, made orthogonal by Löwdin's method, and our own script averages over energy, so counts and shares are approximate.", "A shell's centre is the mean energy of the middle 80% of its filled states, over all its element's atoms, and its marks are the means around their 10% and 90% points. Its count includes its share of the bonds, so a formally empty shell has one too.", "Energies are from the Fermi level, and states are counted down to −12 eV, or −17 for Dy 5d and Si 3p. A shell may have gaps between its marks, so its centre is a mean and needn't be a level. Weight in a distant band can pull a mark far out, and the centre too.", "Densities of states are of both spins, and are converged to about 5%, except beside narrow peaks and in dips. Those at the Fermi level are averaged over about 0.1 eV, so beside a steep edge they take in its tail.", "The rest of the states lies in shells that aren't named, such as most elements' outer s, or in no orbital, as between the atoms. Most metals' empty p shells aren't projected on, so their neighbours' counts and shares take in part of that weight.", "The d shell of Dy is wide enough to take in part of the neighbours' states, so its weight in the filled states and at the Fermi level can be too high.", "The remaining notes are on the crystal's structure and ground state.", "Dy is calculated as trivalent, with its 4f electrons held in the core, so their moment and levels are left out. Its PAW file is pslibrary's, regenerated with an added f projector that was set by agreement with VASP.", "r²SCAN puts the magnetic metals Cr, Fe and Co too low in energy beside many of their compounds, so one that has been made can seem unstable, most of all where that element is among its competing phases.", "r²SCAN can give a metal moments that are too large, or that the real one lacks, and can choose the wrong order."], "structure": {"cell": {"a": 10.292, "c": 5.483}, "sites": [["Dy", "8h", 0.0687, 0.2371, 0], ["Fe", "4d", 0, 0.5, 0.25], ["Fe", "8h", 0.3542, 0.624, 0], ["Si", "4e", 0, 0, 0.2739], ["Si", "8g", 0.1779, 0.6779, 0.25], ["Si", "8h", 0.1787, 0.4799, 0]], "relaxed_in": "r²SCAN", "starting_structure": "a calculated one from the Materials Project"}, "values": {"filled_shells": {"Dy 5d": {"electrons_per_atom": 2.5, "centre_eV": -3.15, "lower_mark_eV": -8.1, "upper_mark_eV": -0.7}, "Fe 3d": {"electrons_per_atom": 7.1, "centre_eV": -1.92, "lower_mark_eV": -4.2, "upper_mark_eV": -0.6}, "Si 3p": {"electrons_per_atom": 2.8, "centre_eV": -4.02, "lower_mark_eV": -8.3, "upper_mark_eV": -1.4}}, "states_at_the_fermi_level_per_eV_per_atom": 0.28, "mean_states_per_eV_per_atom_in_ranges_from_the_fermi_level": {"−1.5 to 0 eV": 0.81, "−0.3 to 0 eV": 0.31, "0 to 0.3 eV": 0.32, "0 to 1.5 eV": 0.45}, "shares_at_the_fermi_level_percent": {"Fe 3d": 59, "Si 3p": 18, "Dy 5d": 16, "the rest": 7}, "states_at_the_fermi_level_per_eV_per_atom_of_its_element": {"Dy 5d": 0.23, "Fe 3d": 0.55, "Si 3p": 0.098}}, "ground_state": {"method": "r²SCAN", "program": "our DFT code", "energy_above_hull_meV_per_atom": 1, "magnetic_order_without_4f_moments": "antiferromagnetic"}, "notes_on_the_results": {"notes": ["Within 1.5 eV of the Fermi level the density of states, per eV and atom and averaged over about 0.1 eV, is highest (1.22) at −1.30 eV. Within 1.5 eV of the Fermi level it is lowest (0.28) at +0.60 eV."]}, "run_times": {"this_property": ["Our DFT code, r²SCAN single point with density of states (80 atoms, 63 k-points, 300-point k-mesh for the density of states, spin-polarised): 21 min on 16 vCPUs (AMD EPYC)."]}}